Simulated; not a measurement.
{"formula": "CoGe", "space_group": "Pnma", "property": "surface energy and band edges", "of": {"face": "(0 0 1)", "termination": "Ge, with Co at 0.81 Å beneath it as cut"}, "method": {"name": "r²SCAN on a slab", "program": "dft", "known_error": "Magnets with a gap are untested, and on ten faces of other crystals ionisation energies were on average 0.8 eV too low in r²SCAN and 0.4 eV off in HSE06, and up to 1.7 and 1.1 too low."}, "notes": ["The slab was started in the crystal's magnetic order, and no other was tried at the face.", "The band edges given are the crystal's own.", "Broken Ge–Ge bonds may be left dangling, and a face that rebonds can have a far lower energy and other band edges.", "The surface stress is rough: in our test on one face of a metal, it went from 0.8 to 1.9 N/m with the mesh and the thickness.", "The moments are sizes, for each element's outermost atoms, however deep those lie. Each is within a sphere whose radius is about 0.4 of its atom's shortest bond, so a change in that bond at the face changes the value by that alone.", "The cut breaks 23.4 Co–Ge (2.33 to 2.48 Å), 11.7 Co–Co (2.88 Å) and 11.7 Ge–Ge (2.76 Å) bonds per nm², for the two new faces together.", "The slab's atoms weren't shaken in DFT, so any distortion that orders the orbitals at the face may have been missed. In our tests with a U on six faces whose ions have a choice of orbitals, shaking lowered two surface energies, by 12 and 23%.", "The slab is bare and stoichiometric. A learned potential (PET-OMat) chose its cut and starting positions, from which r²SCAN relaxed it, with its middle held. A reconstruction may have been missed.", "The remaining notes are on the crystal's structure and ground state.", "r²SCAN can choose the wrong magnetic order, or give one to a crystal that really has none."], "caution": "Some of these results are doubtful; see the notes after them.", "values": {"surface_energy_J_per_m2": 2.04, "ionisation_energy_eV": 4.69, "electron_affinity_eV": 4.52, "work_function_eV": 4.67, "gap_at_face_eV": 0.0, "tensile_surface_stress_averaged_over_directions_N_per_m": 0.5, "outer_atoms_move_out_from_slab_middle_A": {"Ge": -0.1}, "moment_within_spheres_of_topmost_atoms_μB": {"Co": 1.05}, "their_moment_within_spheres_in_the_crystal_μB": {"Co": 1.02}}, "structure": {"cell": {"a": 5.472, "b": 3.121, "c": 6.115}, "sites": [["Co", "4c", 0.0026, 0.25, 0.1984], ["Ge", "4c", 0.1947, 0.25, 0.5659]], "relaxed_in": "r²SCAN", "starting_structure": "a calculated one from the Alexandria database", "slab": {"atoms": 32, "thickness_A": 24.5, "surface_cell": {"a": 3.12, "b": 5.47, "gamma": 90.0}}}, "ground_state": {"method": "r²SCAN", "program": "dft", "energy_above_hull_meV_per_atom": 0, "magnetic_order": "antiferromagnetic"}, "notes_on_the_results": {"notes": ["The slab has no gap. That may be because its faces have states of their own, but also because its d or f electrons have filled other orbitals than in the crystal, so all its values are doubtful.", "A calculation of the band edges in HSE06 failed.", "The remaining notes are on the crystal's structure and ground state.", "One compound that might be among its lowest competing phases, Co₁₉Ge₁₂ (structure by analogy, space group C2, with 31 atoms in its primitive cell), went uncalculated, so the energy above the hull may be too low.", "Calculated moments can open a gap as narrow as this crystal's in one that is really a metal, as r²SCAN's do in TaSe₂, though a real gap may also be wider."]}, "run_times": {"this_property": ["The learned potential PET-OMat, first guess at the structure, which DFT may not use (8 atoms): 8 s on 4 vCPUs (Intel Xeon).", "The learned potential PET-OMat, screening and relaxations of candidate slabs, 3 runs (at most 96 atoms): from 47 s (1 face) to 3.0 min (14 faces) on 16 vCPUs, summing to 4.9 min.", "r²SCAN relaxation in a fixed cell, 9 runs (spin-polarised, cell with vacuum): from 3.3 min (24 atoms, 24 k-points, 4 steps) to 25 min (40 atoms, 60 k-points, 4 steps) on 16 vCPUs (AMD EPYC), summing to 84 min.", "r²SCAN single point, 12 runs (spin-polarised): from 82 s (32 atoms, 12 k-points, cell with vacuum) to 64 min (32 atoms, 180 k-points, cell with vacuum) on 16 vCPUs, summing to 2.6 h.", "HSE06 single point with band energies (8 atoms, 72 k-points, bands at 4 k-points, spin-polarised): 1.7 min on 16 vCPUs (AMD EPYC).", "r²SCAN single point with band energies, 2 runs (8 atoms, bands at 1 k-point, spin-polarised): 35 s (72 k-points) and 68 s (250 k-points) on 4 vCPUs (AMD EPYC).", "HSE06 single point, with its SCF unconverged, 3 runs (spin-polarised, cell with vacuum): from 3.9 min (24 atoms, 28 k-points) to 9.4 min (32 atoms, 12 k-points) on 16 vCPUs, summing to 20 min.", "HSE06 single point (32 atoms, 12 k-points, spin-polarised, cell with vacuum): 2.7 h on 16 vCPUs (AMD EPYC).", "HSE06 single point, unfinished, 2 runs (24 atoms, spin-polarised, cell with vacuum): 5.0 h (21 k-points) and 6.7 h (28 k-points) on 16 vCPUs (AMD EPYC).", "Together these used 301 vCPU-hours.", "These runs were for 3 cuts of its faces together."]}}